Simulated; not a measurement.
{"material": "amorphous In₈₂Zn₁₃Sn₅ oxide", "family": "amorphous oxide semiconductors", "design": {"base": "In", "second": "Zn", "second_percent": 13, "third": "Sn", "third_percent": 5, "fourth": null, "fourth_percent": 0}, "nominal_atomic_percent": {"In": 33.33, "O": 59.35, "Sn": 2.03, "Zn": 5.28}, "method": "One cell of this glass, which learned potentials quenched from the melt and DFT then relaxed. One cell's values scatter about the glass's. Springs kept the hot anions from pairing. So fast a quench leaves more disorder than a real glass has, and the composition may really crystallise or unmix. VASP then calculated the cells in r²SCAN+rVV10 at one k-point, without spin. A cell counts as relaxed if no force is over 0.15 eV/Å. A learned potential proposes how the ions follow a strain or a field, and directions in which it slides are pinned. That can leave one cell's modulus a fifth too high. The moduli are Voigt's averages, an upper bound. Neighbours are counted within 1.32 times the cation's usual distance to its three nearest anions, and their means are over the cations. The mean bond length averages each kind of bond's median. The formation energy is from the elements' crystals and molecules, whose runs had their own cutoff and k-meshes, with no correction. The electrons' responses are plain r²SCAN's. ε∞ is from our DFT code, by perturbation theory on a 3×3×3 mesh, with the cells as VASP had relaxed them. The ions' part of κ is VASP's, with Born charges from a finite field at one k-point. The spectrum is VASP's, of independent electrons on a 3×3×3 mesh, with the empty bands raised by HSE06's shift. Tauc's line is fitted where α is 30,000 to 200,000 per cm, and no gap is given where it ends well below the cells' lowest transitions. The index is at 633 nm, from our DFT code's ε∞, with that spectrum's dispersion.", "check_against_measurements": {"summary": "Against measurements on dense films and bulk glasses of oxides and oxynitrides, this method's mean error, and its root-mean-square error in a change, were: density 1% low and 5% (45 cases); Young's modulus 18% low and 21% (29 cases); index 1% high and 3% (34 cases); dielectric constant κ 3% low and 37% (76 cases); Tauc gap 13% low and 23% (31 cases, and 1 with no value). Over amorphous materials of all sorts, they were 1% high and 2% for 50 bond lengths, and 1% high and 13% for 53 coordination numbers. No formation energy or thermal conductivity was compared. Those cases had ε∞ from VASP's finite field at one k-point, so the index and κ with our DFT code's ε∞ haven't been compared with measurements.", "properties": {"density": {"bar": "met", "least_change_taken_as_resolved": "12%"}, "Young's modulus": {"bar": "missed, with an error in a change of 21% (23% among films), against a bar of 11% and 64% for predicting no change", "least_change_taken_as_resolved": "26%"}, "refractive index": {"bar": "missed, with an error in a change of 4.1% among films, against a bar of 3.5% and 19% for predicting no change", "least_change_taken_as_resolved": "7%"}, "dielectric constant κ": {"bar": "missed, with an error in a change of 37% (45% among films), against a bar of 15% and 90% for predicting no change", "least_change_taken_as_resolved": "57%"}, "mean bond length": {"bar": "missed, with an error in a change of 2.7% among films, against a bar of 2% and 22% for predicting no change", "least_change_taken_as_resolved": "4%"}, "mean coordination number": {"bar": "missed, with an error in a change of 13% (15% among films), against a bar of 10% and 69% for predicting no change", "least_change_taken_as_resolved": "17%"}}}, "atoms_in_the_cell": {"In": 34, "O": 60, "Sn": 2, "Zn": 5}, "density_g_per_cm3": 6.831, "youngs_modulus_gpa": 124.869, "mean_coordination": 5.488, "mean_bond_length_angstrom": 2.147, "formation_energy_ev_per_atom": -1.761, "static_dielectric_constant": 15.895, "refractive_index": 2.24, "bulk_modulus_gpa": 120.395, "shear_modulus_gpa": 47.044, "electronic_dielectric_constant": 4.618, "hse06_gap_between_levels_at_gamma_ev": 1.989, "failures": [], "structure_from_the_learned_potential": {"cubic_cell_side_angstrom": 10.967, "positions_angstrom": {"In": [[2.52, 6.91, 4.76], [5.991, 10.633, 1.819], [4.319, 6.296, 7.339], [5.849, 8.817, 4.862], [6.066, 3.072, 6.733], [2.578, 9.662, 3.219], [1.373, 4.556, 7.536], [0.082, 6.51, 2.806], [2.844, 3.902, 4.19], [7.739, 7.38, 7.725], [8.262, 4.701, 1.456], [3.282, 5.894, 1.751], [3.021, 9.675, 10.635], [0.144, 1.89, 3.246], [9.432, 5.227, 5.327], [8.104, 7.693, 2.521], [10.597, 8.266, 5.659], [9.906, 7.01, 10.11], [9.118, 10.406, 3.858], [9.063, 3.97, 8.901], [7.823, 2.467, 3.885], [2.073, 6.741, 9.767], [6.109, 5.307, 4.394], [10.797, 9.559, 1.122], [2.752, 1.422, 1.39], [3.285, 1.151, 8.372], [7.992, 0.079, 7.006], [6.656, 1.873, 9.822], [0.62, 4.112, 0.702], [9.366, 1.69, 0.612], [2.676, 9.234, 6.966], [8.024, 9.829, 10.431], [10.785, 9.977, 8.771], [10.719, 2.036, 6.479]], "O": [[6.69, 9.138, 6.753], [10.245, 4.048, 6.946], [10.233, 5.701, 0.843], [5.248, 2.636, 0.143], [9.097, 8.414, 0.716], [6.702, 4.101, 2.794], [2.348, 5.026, 0.086], [1.617, 10.959, 9.349], [6.214, 1.429, 2.994], [8.983, 8.68, 8.888], [3.664, 7.661, 0.14], [4.878, 2.552, 8.481], [8.884, 7.018, 6.112], [0.766, 2.135, 1.285], [2.073, 0.74, 3.456], [9.879, 0.708, 7.784], [6.218, 9.029, 0.291], [7.245, 6.492, 0.987], [2.701, 2.264, 10.275], [1.729, 8.917, 4.992], [7.449, 0.632, 0.508], [4.91, 5.317, 0.311], [9.322, 2.969, 2.366], [6.763, 1.237, 5.728], [1.782, 10.124, 1.324], [5.871, 7.396, 8.818], [7.311, 9.629, 3.193], [9.057, 5.814, 3.257], [1.132, 2.743, 4.935], [9.574, 1.477, 4.725], [4.174, 0.004, 0.912], [4.285, 2.61, 5.231], [2.658, 5.211, 6.008], [3.51, 3.148, 2.31], [1.394, 4.848, 2.675], [10.546, 3.019, 10.09], [10.029, 0.265, 2.251], [3.024, 7.623, 8.209], [4.618, 10.137, 3.76], [0.655, 8.781, 7.381], [9.971, 10.866, 10.534], [7.711, 3.989, 5.293], [4.061, 5.623, 3.694], [8.076, 3.323, 10.803], [6.57, 7.196, 3.878], [3.996, 10.134, 8.846], [2.169, 7.5, 2.707], [7.642, 2.673, 8.103], [3.296, 4.959, 8.645], [0.34, 6.375, 4.956], [4.157, 7.872, 5.808], [6.961, 10.895, 8.85], [3.265, 0.192, 6.498], [0.417, 5.722, 8.989], [1.52, 2.422, 7.704], [0.675, 8.28, 10.41], [10.154, 8.499, 3.228], [8.43, 5.913, 9.101], [9.227, 9.836, 5.767], [5.789, 5.187, 6.492]], "Sn": [[5.697, 7.129, 10.84], [3.978, 3.829, 10.141]], "Zn": [[0.86, 1.756, 9.57], [5.146, 0.941, 4.592], [5.395, 2.971, 2.003], [2.582, 1.361, 5.227], [5.648, 9.451, 8.379]]}}, "structure_relaxed_by_dft": {"cubic_cell_side_angstrom": 10.968, "positions_angstrom": {"In": [[2.522, 6.914, 4.756], [5.987, 10.636, 1.825], [4.32, 6.302, 7.342], [5.843, 8.826, 4.86], [6.066, 3.08, 6.73], [2.577, 9.662, 3.209], [1.376, 4.552, 7.534], [0.079, 6.51, 2.805], [2.85, 3.903, 4.191], [7.734, 7.378, 7.713], [8.257, 4.696, 1.461], [3.285, 5.892, 1.745], [3.021, 9.677, 10.625], [0.145, 1.889, 3.247], [9.444, 5.221, 5.326], [8.091, 7.698, 2.517], [10.603, 8.268, 5.654], [9.897, 7.008, 10.113], [9.115, 10.407, 3.866], [9.06, 3.968, 8.898], [7.823, 2.463, 3.892], [2.074, 6.746, 9.774], [6.11, 5.306, 4.395], [10.8, 9.561, 1.134], [2.749, 1.42, 1.381], [3.288, 1.158, 8.365], [7.994, 0.078, 7.013], [6.652, 1.869, 9.824], [0.619, 4.106, 0.694], [9.364, 1.685, 0.617], [2.683, 9.239, 6.963], [8.018, 9.828, 10.439], [10.787, 9.971, 8.783], [10.72, 2.036, 6.483]], "O": [[6.692, 9.138, 6.747], [10.248, 4.045, 6.95], [10.232, 5.699, 0.84], [5.242, 2.63, 0.141], [9.097, 8.414, 0.726], [6.7, 4.095, 2.799], [2.347, 5.024, 0.084], [1.624, 10.953, 9.342], [6.223, 1.421, 2.996], [8.975, 8.678, 8.891], [3.675, 7.669, 0.154], [4.874, 2.567, 8.473], [8.906, 7.011, 6.124], [0.759, 2.127, 1.277], [2.061, 0.742, 3.453], [9.886, 0.706, 7.793], [6.228, 9.016, 0.332], [7.242, 6.483, 0.984], [2.69, 2.269, 10.272], [1.725, 8.931, 4.986], [7.45, 0.63, 0.519], [4.908, 5.316, 0.285], [9.328, 2.976, 2.376], [6.762, 1.235, 5.733], [1.784, 10.129, 1.317], [5.879, 7.4, 8.826], [7.309, 9.631, 3.203], [9.05, 5.824, 3.26], [1.135, 2.75, 4.934], [9.579, 1.479, 4.737], [4.175, 0.001, 0.907], [4.297, 2.623, 5.233], [2.668, 5.217, 6.014], [3.502, 3.149, 2.308], [1.389, 4.84, 2.676], [10.538, 3.021, 10.085], [10.027, 0.266, 2.258], [3.045, 7.648, 8.236], [4.613, 10.136, 3.743], [0.658, 8.796, 7.375], [9.971, 10.862, 10.541], [7.716, 3.988, 5.3], [4.067, 5.62, 3.688], [8.068, 3.32, 10.806], [6.555, 7.199, 3.873], [4.012, 10.162, 8.851], [2.168, 7.5, 2.697], [7.636, 2.671, 8.102], [3.296, 4.961, 8.641], [0.35, 6.369, 4.955], [4.157, 7.876, 5.81], [6.966, 10.896, 8.858], [3.291, 0.194, 6.482], [0.416, 5.723, 8.996], [1.522, 2.416, 7.7], [0.673, 8.282, 10.414], [10.17, 8.508, 3.231], [8.42, 5.911, 9.091], [9.24, 9.844, 5.779], [5.812, 5.211, 6.507]], "Sn": [[5.698, 7.129, 10.84], [3.975, 3.824, 10.134]], "Zn": [[0.844, 1.748, 9.566], [5.141, 0.939, 4.599], [5.395, 2.967, 2.002], [2.573, 1.354, 5.225], [5.647, 9.45, 8.374]]}}, "run_times": ["r²SCAN response to a field in our DFT code, 4 runs (101 to 103 atoms): 29 to 48 s each on one H100."]}